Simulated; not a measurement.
{"formula": "Ca3Th2PuP6", "space_group": "C2/m", "property": "magnetic ground state among collinear orders", "method": {"name": "r²SCAN+rVV10", "program": "dft", "known_error": "On compounds of Ce, Yb and the actinides in our tests, it told rightly whether a magnet has a net moment or is an antiferromagnet in 29 of 41, and gave moments to 30 of 43 that have no magnetic order."}, "notes": ["The moments are spins alone, and a site's is that within a sphere whose radius is about 0.4 of its atom's shortest bond.", "A label such as P1 counts that element's sites, in the structure's order.", "The values with spin–orbit coupling rest on a further run, with no atom moved and the spins started along c. All the others leave it out. A small change in an actinide's spin doesn't show that the coupling matters little.", "A partly filled 5f shell has several states in r²SCAN, and a calculation can end in one that is up to 0.1 eV per atom above the lowest, with another gap and another ranking of the magnetic orders.", "The moments on plutonium are the spins alone, without the orbital moment, which opposes the spin and is usually as large or larger. The real moments on plutonium, and their order, may be quite different, or they may vanish. With five 5f electrons plutonium's real moment is about 1 μB at most, and with six it is zero, so a larger spin here doesn't mean a larger real moment."], "caution": "Some of these results are doubtful; see the notes after them.", "values": {"magnetic_order": "antiferromagnetic", "kind_of_order_is_decided_in_this_method": true, "net_moment_μB_per_formula_unit": 0.0, "site_moments_μB": {"Pu": [4.25, -4.25], "P1": [0.05, -0.05], "P2": [0.05, -0.05]}, "with_spin_orbit": {"sizes_of_spin_moments_μB": {"Pu": 4.0}}, "without_it_on_the_same_k_points": {"sizes_of_spin_moments_μB": {"Pu": 4.25}}, "list_of_orders": [{"order": "the ground state's order (spins opposed in all of the Pu–Pu pairs at 7.10 Å and none at 7.18 Å)", "energy_meV_per_magnetic_atom": -1.7}, {"order": "spins opposed in all of the Pu–Pu pairs at 7.10 Å and 2/3 at 7.18 Å", "energy_meV_per_magnetic_atom": -0.8}, {"order": "parallel spins", "energy_meV_per_magnetic_atom": 0}, {"order": "spins opposed in none of the Pu–Pu pairs at 7.10 Å and 2/3 at 7.18 Å", "energy_meV_per_magnetic_atom": 0.0}]}, "structure": {"cell": {"a": 7.193, "b": 12.429, "c": 7.102, "beta": 109.63}, "sites": [["Ca", "2a", 0, 0, 0], ["Ca", "4g", 0, 0.3326, 0], ["Th", "4h", 0, 0.1661, 0.5], ["Pu", "2d", 0, 0.5, 0.5], ["P", "4i", 0.252, 0, 0.7366], ["P", "8j", 0.2424, 0.337, 0.7369]], "relaxed_in": "r²SCAN+rVV10", "starting_structure": "a calculated one from the Alexandria database"}, "ground_state": {"method": "r²SCAN+rVV10", "program": "dft", "energy_above_hull_meV_per_atom": 12}, "notes_on_the_results": {"notes": ["A run with spin–orbit coupling can settle in several states, so it was started both afresh and from the saved density of a run without the coupling. The start from the density gives the values with the coupling, since it ended 127 meV per Pu atom below the fresh start, which had no gap, or one under 0.05 eV. These starts can't rule out a still lower state. Each run that read the density was on the DFT code, and its time includes a repeat of the run that saved it.", "By their coarse meshes of k-points, the list's energies can be several meV off.", "Spins are opposed in all of the Pu–Pu pairs at 7.10 Å and in none at 7.18 Å. The spins form alternating (001) layers, 6.7 Å apart. With its spins parallel, the net moment is 4.00 μB per formula unit, which counts the spin outside the spheres too.", "This is the lowest state found from seven collinear starts. The list's distances and energies, per Pu, are from rougher runs with fewer k-points, on the structure relaxed from parallel spins. With the full k-points, and relaxed only where that promised a gain, this state lies 1.5 meV per Pu below parallel spins. Relaxing this order promised next to no gain, so its structure is the one to which the parallel start relaxed. The list leaves out further states, from +3.8 up.", "In r²SCAN+rVV10, a gap as narrow as this crystal's is often half the real one, or less."]}}